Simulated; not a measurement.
{"formula": "Cu2HgO4", "space_group": "I4_1/a", "property": "point defect", "of": {"defect": "Gd on Hg's site"}, "method": {"name": "HSE06 supercell at one k-point, with the atoms held where r²SCAN left them after a search in PBEsol, and corrected for its size, with the 4f electrons of Gd held in the core, as many as Gd³⁺ has", "program": "VASP 6.6.1, with our DFT code for the band gap and the permittivities, and pydefect 0.10.1 for the correction", "known_error": "This sort of defect wasn't checked systematically, but donors' levels deeper than 0.1 eV were 0.3 eV from measured ones on average, and anion vacancies' 0.5 eV; any level at which the 4f shell of Gd gains or loses an electron is missing, and so is any charge that needs one."}, "notes": ["Only the nearest neighbours are listed, so longer bonds may be left out."], "caution": "Some of these results are doubtful; see the notes after them.", "values": {"host_band_gap_eV": 1.61, "stable_charges": [1, 0], "further_charges_may_be_stable": true, "transition_levels": [{"charges": "+1/0", "above_valence_band_eV": null, "below_conduction_band_eV": null}]}, "structure": {"origin_choice": 2, "cell": {"a": 5.762, "c": 9.348}, "sites": [["Cu", "8c", 0, 0, 0], ["Hg", "4b", 0, 0.25, 0.625], ["O", "16f", 0.1367, 0.0211, 0.824]], "relaxed_in": "r²SCAN", "starting_structure": "a calculated one, made by putting other elements into a structure from the Materials Project or the Crystallography Open Database and relaxing it with the learned potential PET-OMat"}, "ground_state": {"method": "r²SCAN", "program": "our DFT code", "energy_above_hull_meV_per_atom": 0, "magnetic_order": "none"}, "notes_on_the_results": {"notes": ["Charges from +1 to −1 were calculated, in a supercell of 84 atoms whose images lie 10.2 Å apart. There, at one mean-value k-point, away from Γ, VASP relaxed ten defect structures with PBEsol, and then, with r²SCAN, the best at each charge that the defect held. A relaxation stops, often at its first step in the second functional, once it is predicted to gain under 4 meV more in the first or 8 meV in the second, and that gain is counted. One that runs out of steps may have up to 50 meV left. The size correction (after Kumagai and Oba) uses a static permittivity of 14.0 to 18.8 by axis, from our DFT code's perturbation theory with r²SCAN. That functional gives this crystal a direct gap of only 0.51 eV, so the permittivity is a rough one, from a coarse k-mesh that avoids the points of high symmetry.", "VASP then ran HSE06 on two of the defect's structures and on the perfect cell, with the atoms held. Those are the states that were stable in r²SCAN or might become so, and the hybrid hasn't tested any other charge. The valence-band top is the perfect cell's highest level, moved by r²SCAN's step from its k-point to the true top, and the gap of 1.6 eV is HSE06's by our DFT code. These values leave out spin–orbit coupling, which narrows the ground state's gap by 0.02 eV.", "As the Fermi level rises through the gap, the defect's charge goes from +1 to 0. (+1/0) isn't settled: at a charge of 0, no state was found that holds its electron, but with a calculated band mass of 3.9 free-electron masses that would be bound too tightly for a hydrogen-like model. It isn't known whether the defect can turn negative.", "Counting from the valence-band top, the study from r²SCAN's energies, in the same gap, has (+1/0) not settled.", "At a charge of +1, it has 8 O at 2.35 to 2.44 Å, where Hg had 8 O at 2.41 to 2.52 Å.", "In HSE06 some of the charge is in a band at a charge of 0, so that state is left out.", "The 4f electrons of Gd are held in the core, so any band edge, level or trapping that they would bring is left out. At a charge of −1 the extra electrons spread widely from each of the search's usual starting structures that settled in PBEsol, whose conduction band lies too low. So four distorted starting structures were relaxed again at a k-point where that band lies 0.16 eV higher. None gave a settled structure with those electrons localised in the gap. A DX centre isn't ruled out.", "These further numbers aren't settled. A state at a charge of 0 isn't counted, since some of the charge is in a band. If it is counted, then by HSE06's own states, at +1 and 0, (+1/0) lies 0.21 eV below the conduction-band bottom. The energy of so spread an electron depends on the cell. At its one k-point, the perfect crystal's lowest empty level lies 0.12 eV above the conduction-band bottom, and the electron gains up to 0.14 eV by exchange with itself.", "The remaining notes are on the crystal's structure and ground state.", "Learned potentials relaxed some other structures of this formula and put them higher, and DFT didn't calculate them, so one may still be lower.", "In r²SCAN, a gap as narrow as this crystal's is often half the real one, or less."]}, "run_times": {"this_property": ["Our DFT code, r²SCAN single point (14 atoms, 4×4×4 k-mesh): 6 s on 4 vCPUs (Intel Xeon).", "Our DFT code, HSE06 single point with band energies (14 atoms, 5×5×5 k-mesh, bands at 1 k-point): 1.8 min on 16 vCPUs (Intel Xeon).", "Our DFT code, r²SCAN single point with band energies (14 atoms, 5×5×5 k-mesh, bands at 4 k-points): 6 s on 4 vCPUs (Intel Xeon).", "Our DFT code, r²SCAN DFPT permittivity and Born charges with their ground state (14 atoms, 4×4×4 k-mesh): 4.7 min on 16 vCPUs (Intel Xeon).", "Our DFT code, r²SCAN DFPT Γ-point phonons with their ground state (14 atoms, 4×4×4 k-mesh): 16 min on 16 vCPUs (Intel Xeon).", "pydefect, finite-size charge corrections, 10 runs: 2 to 3 s each on 4 vCPUs, summing to 22 s.", "Its runs, timed or not, include those on the perfect crystal, and the semilocal search for the defect's structures."]}}